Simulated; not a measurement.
{"formula": "Ba4Cr2TaS9", "space_group": "P321", "property": "electric field gradients and quadrupole couplings", "method": {"name": "r²SCAN", "program": "dft", "known_error": "In our tests on 74 crystals, none a known magnet or with a U, 83 quadrupole couplings lay typically 10% from the measured ones, but small ones can be far off, and in four salts with nearly degenerate d orbitals Fe's Mössbauer splittings were mostly 1.6 to 3 times too large."}, "notes": ["The gradients are for atoms at rest. Vzz is the tensor's principal value of largest size. A coupling is the size of eQVzz/h, for the isotope's tabulated quadrupole moment Q (Stone, IAEA, INDC(NDS)-0833, 2021). A site's number counts its element's sites in the structure's order.", "Spin–orbit coupling is left out, which can move the gradients at and beside Ta. In our tests it moved some heavy elements' by next to nothing, and Bi's in Bi₂Se₃ by over half.", "The gradients are those of the magnetic state, whose order, uneven filling of the orbitals or slight distortion can give a site a gradient or an asymmetry that the structure's symmetry forbids. Where it makes a site's atoms differ, the largest is given. An NQR line leaves out the hyperfine field of that order, which would split it.", "The remaining notes are on the crystal's structure and ground state.", "r²SCAN can choose the wrong magnetic order, or give one to a crystal that really has none."], "caution": "Some of these results are doubtful; see the notes after them.", "structure": {"cell": {"a": 11.974, "c": 9.35}, "sites": [["Ba", "3e", 0.3789, 0, 0], ["Ba", "3f", 0.3156, 0, 0.5], ["Ba", "6g", 0.0452, 0.7077, 0.2426], ["Cr", "2c", 0, 0, 0.3329], ["Cr", "2d", "1/3", "2/3", 0.1027], ["Cr", "2d", "1/3", "2/3", 0.4379], ["Ta", "1a", 0, 0, 0], ["Ta", "2d", "1/3", "2/3", 0.7525], ["S", "3f", 0.8442, 0, 0.5], ["S", "6g", 0.0148, 0.1646, 0.8248], ["S", "6g", 0.164, 0.5196, 0.2681], ["S", "6g", 0.1883, 0.6877, 0.9405], ["S", "6g", 0.1884, 0.6897, 0.5892]], "relaxed_in": "r²SCAN", "starting_structure": "a guess, made by putting other elements into another crystal's structure, and relaxing or resizing it with learned potentials"}, "values": {"sites": {"Ba1": {"Vzz_1e21_V_per_m2": 6.22, "asymmetry": 0.39, "isotope": "137Ba", "quadrupole_coupling_size_MHz": 35.5, "highest_NQR_line_MHz": 18.2}, "Ba2": {"Vzz_1e21_V_per_m2": 6.08, "asymmetry": 0.82, "isotope": "137Ba", "quadrupole_coupling_size_MHz": 34.7, "highest_NQR_line_MHz": 19.2}, "Ba3": {"Vzz_1e21_V_per_m2": 7.58, "asymmetry": 0.2, "isotope": "137Ba", "quadrupole_coupling_size_MHz": 43.2, "highest_NQR_line_MHz": 21.8}, "Cr1": {"Vzz_1e21_V_per_m2": -1.23, "asymmetry": 0.0, "isotope": "53Cr", "quadrupole_coupling_size_MHz": 4.46, "highest_NQR_line_MHz": 2.23}, "Cr2": {"Vzz_1e21_V_per_m2": -0.92, "asymmetry": 0.0, "isotope": "53Cr", "quadrupole_coupling_size_MHz": 3.33, "highest_NQR_line_MHz": 1.67}, "Cr3": {"Vzz_1e21_V_per_m2": -2.1, "asymmetry": 0.0, "isotope": "53Cr", "quadrupole_coupling_size_MHz": 7.62, "highest_NQR_line_MHz": 3.81}, "Ta1": {"Vzz_1e21_V_per_m2": -43.8, "asymmetry": 0.0, "isotope": "181Ta", "quadrupole_coupling_size_MHz": 3360, "highest_NQR_line_MHz": 720}, "Ta2": {"Vzz_1e21_V_per_m2": -43.0, "asymmetry": 0.0, "isotope": "181Ta", "quadrupole_coupling_size_MHz": 3296, "highest_NQR_line_MHz": 706}, "S1": {"Vzz_1e21_V_per_m2": -4.54, "asymmetry": 0.05, "Vzz_axis": "at 86° to its shortest bond (to Cr)", "isotope": "33S", "quadrupole_coupling_size_MHz": 7.63, "highest_NQR_line_MHz": 3.81}, "S2": {"Vzz_1e21_V_per_m2": 2.89, "asymmetry": 0.97, "isotope": "33S", "quadrupole_coupling_size_MHz": 4.85, "highest_NQR_line_MHz": 2.78}, "S3": {"Vzz_1e21_V_per_m2": -4.73, "asymmetry": 0.32, "Vzz_axis": "at right angles to c", "isotope": "33S", "quadrupole_coupling_size_MHz": 7.94, "highest_NQR_line_MHz": 4.04}, "S4": {"Vzz_1e21_V_per_m2": -3.87, "asymmetry": 0.47, "Vzz_axis": "at right angles to c", "isotope": "33S", "quadrupole_coupling_size_MHz": 6.5, "highest_NQR_line_MHz": 3.37}, "S5": {"Vzz_1e21_V_per_m2": -2.52, "asymmetry": 0.92, "Vzz_axis": "at right angles to c", "isotope": "33S", "quadrupole_coupling_size_MHz": 4.23, "highest_NQR_line_MHz": 2.4}}}, "ground_state": {"method": "r²SCAN", "program": "dft", "energy_above_hull_meV_per_atom": 0, "magnetic_order": "ferrimagnetic", "kind_of_order_is_decided_in_this_method": false}, "notes_on_the_results": {"notes": ["By Löwdin's projections, S1's p orbital along the axis of Vzz holds 1.66 electrons, and the two across it 1.55 each on average; S3's p orbital along the axis of Vzz holds 1.66 electrons, and the two across it 1.56 each on average; S4's p orbital along the axis of Vzz holds 1.65 electrons, and the two across it 1.55 each on average. These counts move charge from anions to cations, so they compare only between sites with like neighbours, and to about 0.03 electron. In our tests an imbalance of under 0.2 electron followed the gradient poorly.", "Where the asymmetry is near 1, Vzz's sign and axis say little.", "The remaining notes are on the crystal's structure and ground state.", "The magnetic order is undecided, since the lowest states are too close to rank with confidence.", "Without a U, the gap in r²SCAN of a compound with moments on an open d shell can be several times too narrow."]}, "run_times": {"this_property": ["r²SCAN single point with electric field gradients (48 atoms, 48 k-points, spin-polarised): 3.1 min on 16 vCPUs (AMD EPYC).", "r²SCAN single point (48 atoms, 48 k-points, spin-polarised): 4.0 min on 16 vCPUs (AMD EPYC).", "Together these used 1.9 vCPU-hours."]}}